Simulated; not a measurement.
{"formula": "Pd5GaP", "space_group": "P4/mmm", "property": "Seebeck coefficient against doping and temperature", "of": {"carriers": "holes"}, "method": {"name": "Boltzmann equation at a constant relaxation time, on HSE06's bands with spin–orbit coupling, as our own script fitted them to its levels and r²SCAN's", "program": "The DFT code and BoltzTraP2 26.3.1", "known_error": "In our tests on five undoped semimetals at 300 K, it had the wrong sign in two, and missed the measured coefficients by 8 to 79 μV/K, while it gave another, Fe₂VAl, a false gap of about 1 eV. In later tests with the DFT code on ScAs and WSi₂, whose bands overlap by over 1 eV, it had the right signs, and missed their small coefficients by up to 7 μV/K. Our only test on a doped crystal whose bands overlap by over 0.1 eV in r²SCAN was Cu₃SbSe₄, which is really a semiconductor, and there it missed measured coefficients by up to 370 μV/K."}, "notes": ["Each mass is that of one parabolic band with as many holes and the same conductivity or Seebeck coefficient. Those are of the holes alone, and count the undoped crystal's own among them.", "The values without an axis are for grains of all orientations side by side.", "While one sign of carrier conducts, the coefficient depends on how the relaxation time changes with energy, and not on its length. The second set of values has scattering in proportion to the density of states, which in doped crystals missed measurements by more, nearly always falling short, and sometimes had the wrong sign. Among undoped semimetals it had the measured sign in CoSi, NbP, NbAs, TaAs and ScAs, but on r²SCAN's bands not in Fe₂VAl.", "Doping only moves the Fermi level in the static crystal's bands, which is crude at 10²¹ per cm³. Phonon drag and polarons are left out, and whether the crystal can be so doped or so heated isn't calculated."], "caution": "Some of these results are doubtful; see the notes after them.", "structure": {"cell": {"a": 3.899, "c": 6.795}, "sites": [["Pd", "1a", 0, 0, 0], ["Pd", "4i", 0, 0.5, 0.291], ["Ga", "1c", 0.5, 0.5, 0], ["P", "1b", 0, 0, 0.5]], "relaxed_in": "r²SCAN", "starting_structure": "a calculated one from the Materials Project"}, "values": {"seebeck_coefficient_microvolt_per_K": null}, "ground_state": {"method": "r²SCAN", "program": "dft", "energy_above_hull_meV_per_atom": 0, "magnetic_order": "none"}, "notes_on_the_results": {"notes": ["The interpolation misses further points by about 19 meV, which is more than our check allows. So the figures are only a guide, and aren't counted as this crystal's values.", "The bands are r²SCAN's, corrected by a fit to HSE06's own levels at 66 k-points. Near the edges the fit misses a point that is left out of it by about 24 meV, on average.", "The bands have an overlap of 2.39 eV, against an overlap of 1.88 eV in r²SCAN with spin–orbit coupling. A narrow gap or an overlap can change much with the method, and these results with it.", "Within 0.3 eV of their top, the valence bands have maxima at a point near k = (0, 0, 0.37) (2 valleys). Here k is in the reciprocal axes of the conventional cell. Valleys with a barrier of under 15 meV between them count as one.", "BoltzTraP2 interpolated the bands from 812 k-points that symmetry leaves distinct, and misses further points in and around the overlap by about 19 meV.", "If the real crystal has a gap, even HSE06 may leave it too narrow or closed, since the structure was relaxed without one, which can move the bonds that set it.", "The undoped crystal's own electrons and holes change the coefficient by 10 μV/K or more up to 10²⁰ per cm³ at 300 K, up to 10²¹ at 600 K and up to 10²¹ at 900 K, and the second set's often at heavier doping and lower temperature too. Those values, of which some even have their sign reversed, hang on the overlap, and on giving electrons and holes the same relaxation time.", "The undoped values hang on the overlap, and the coefficient above all on the assumption that electrons and holes have the same relaxation time. At 300, 600 and 900 K the two sets disagree even in its sign, so the bands alone don't settle it.", "The highest power factor is sought among the dopings of 10¹⁷ to 10²¹ per cm³ that give the coefficient the carriers' own sign, and leave the Fermi level within 0.5 eV of the overlap. At 300, 600 and 900 K it is still rising at one of those limits. At 300, 600 and 900 K its coefficient is under 100 μV/K in size, so the carriers' own conduction of heat would leave a poor thermoelectric."]}, "run_times": {"this_property": ["r²SCAN+SOC single point with band energies, 10 runs (7 atoms, 486 k-points): from 11 s (bands at 12 k-points) to 30 s (bands at 134 k-points) on 16 vCPUs (AMD EPYC), summing to 3.4 min.", "Gaussian-process model of a hybrid's correction to the bands, 5 runs: 1 to 2 s each on 4 vCPUs, summing to 7 s.", "HSE06+SOC single point with band energies, 4 runs (7 atoms, 75 k-points, light settings): from 4.3 min (bands at 12 k-points) to 7.3 min (bands at 18 k-points) on 16 vCPUs (AMD EPYC), summing to 21 min.", "BoltzTraP2, band interpolation and Boltzmann transport (7 atoms, 16 bands, 812 irreducible k-points): 34 s on 4 vCPUs (AMD EPYC).", "BoltzTraP2, band interpolation and search for valleys (7 atoms, 16 bands, 812 irreducible k-points): 26 s on 4 vCPUs (AMD EPYC).", "Together these used 6.7 vCPU-hours."]}}